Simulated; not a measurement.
{"material": "CuPd(110) on AlF₃(11−20) (rhombohedral trifluoride structure)", "family": "metal films on oxides and halides", "design": {"metal": "CuPd(110)", "substrate": "AlF3(11-20)"}, "interface": "CuPd(110) on AlF₃(11−20) (rhombohedral trifluoride structure)", "metal_structure": "caesium chloride", "model": "A clean film on a clean face, at 0 K. It is strained to a common cell with at least six of its atoms to a layer, and never to a smaller one or a multiple of that, even where the two lattices match, so it usually meets the face at many different sites. The work of adhesion is the work to part them, or twice the metal's surface energy if that is less. The contact angle follows from it by the Young–Dupré equation.", "method": "r²SCAN+rVV10 with PAW at 450 eV, in the DFT code. The learned potential PET-MAD searched for the face's reconstruction and the film's placing, and DFT relaxed the lowest that it found, with the ceramic's lower half held and the film's outer layers rigid. There is no dipole correction. Each material's crystal and surface energy, and an insulator's band edges, were calculated once beforehand, and aren't among this design's timed runs.", "check_against_measurements": {"summary": "The work of adhesion was compared with published wetting, mostly read at second hand (Harding 1970, Ogino 1973, Li 1992, Gladkikh 2015, and others). Nearly all is of liquid drops, whose works were divided by 0.78, the median ratio of the liquids' measured tensions to the calculated surface energies. On 46 pairs, changes were 0.73 J/m² off, against 0.84 for predicting none, but changes of substrate alone were no better than predicting none, and Fe, Co and Ni on silica came out about 1 J/m² too low. So the least change is supported only for a change of metal. A single contact angle, fitted to all pairs, does better, at 0.60. Pairs that reacted in the laboratory were left out, though some are allowed here, such as Ti on MgO. The angle was not scored, and the height and the barrier are unchecked. Three pairs that were found later, on Y₂O₃ and BaTiO₃, were missed by 0.4 to 0.6 J/m², and leave those figures nearly as they are. Only 16 of the listed crystals were compared, so the rest are unchecked, as are films of Sb, Bi and compounds.", "properties": {"work of adhesion": {"bar": "missed, with an error in a change of 0.73 J/m² where at most 0.45 was allowed, and 73% of signs right where 80% were needed", "least_change_taken_as_resolved": "0.8 J/m²"}}, "failed": {"a work of adhesion's change between two substrates": "an error in a change of 0.68 J/m², against a bar of 0.45 and 0.60 for predicting no change"}}, "known_limit": "The work to part is the strained film's, while the metal's surface energy is the unstrained one. The contact angle, the cap on the work of adhesion and any interface energy therefore mix the two, and may be biased where the strain changes the film's area by over 5%, as it does in this cell. The size of that bias wasn't calculated.", "warnings": ["The film is perfectly ordered, and none of its elements is let gather at a face. Its contact angle is only formal."], "work_of_adhesion_J_per_m2": 0.32, "work_to_part_J_per_m2": 0.32, "work_to_part_before_sides_relax_J_per_m2": 0.32, "work_to_part_by_PET_MAD_J_per_m2": 0.29, "given_back_as_sides_relax_J_per_m2": {"film": 0.0, "ceramic": 0.01}, "contact_angle_degrees": 147, "metal_surface_energy_J_per_m2": 1.95, "ceramic_surface_energy_mean_of_both_faces_J_per_m2": 1.27, "first_layer_above_highest_ceramic_atom_angstrom": 2.66, "first_layer_to_nearest_ceramic_atom": {"Cu–F": {"least_angstrom": 3.41, "mean_angstrom": 3.5, "film_atoms": 3, "film_atoms_near_the_least": 3, "near_means_within_angstrom": 0.35}, "Cu–Al": {"least_angstrom": 4.32, "mean_angstrom": 4.47, "film_atoms": 3, "film_atoms_near_the_least": 3, "near_means_within_angstrom": 0.35}, "Pd–F": {"least_angstrom": 2.6, "mean_angstrom": 2.91, "film_atoms": 3, "film_atoms_near_the_least": 2, "near_means_within_angstrom": 0.35}, "Pd–Al": {"least_angstrom": 3.87, "mean_angstrom": 4.2, "film_atoms": 3, "film_atoms_near_the_least": 2, "near_means_within_angstrom": 0.35}}, "in_the_top_angstrom_of_a_cell_of_the_bare_face": "3 F", "area_angstrom2": 34.6, "film_principal_strains": [-0.0073, -0.0653], "angle_as_laid_between_film_shortest_in_plane_bond_and_face_shortest_repeat_degrees": 0.0, "k_mesh": [5, 4, 1], "electron_barrier_with_HSE06_edges_eV": 1.73, "ceramic_HSE06_gap_on_its_mesh_eV": 10.71, "barrier_range_over_the_middle_atoms_eV": 0.17, "barrier_definition": "The bulk's HSE06 conduction edge, lined up on the electrostatic potential at the slab's middle atoms, less the slab's r²SCAN+rVV10 Fermi level. The range is the span of those atoms' line-ups. That span is between single sites of a thin, relaxed slab, and isn't the mean's error. In 173 test designs the innermost atoms alone moved the mean by at most about 0.25 eV.", "bulk_HSE06_and_r2SCAN_edges_seconds_on_16_CPUs": 45, "crystals": ["AlF₃ is indexed in R-3c, with a = 4.802 Å, c = 12.491 Å, as DFT relaxed it. It started from the Crystallography Open Database's entry 1000467, which PET-MAD relaxed first.", "CuPd is indexed in Pm-3m, with a = 2.966 Å, as DFT relaxed it. It started from the Crystallography Open Database's entry 9008813, which PET-MAD relaxed first."], "structure_relaxed_by_PET_MAD": {"cell_angstrom": [[0.284, 4.994, 0.0], [-6.934, 0.0, 0.0], [0.0, 0.0, 29.854]], "elements": ["F", "F", "F", "Al", "Al", "F", "F", "F", "F", "F", "F", "Al", "Al", "F", "F", "F", "F", "F", "F", "Al", "Al", "F", "F", "F", "F", "F", "F", "Al", "Al", "F", "F", "F", "Pd", "Pd", "Pd", "Cu", "Cu", "Cu", "Pd", "Pd", "Pd", "Cu", "Cu", "Cu", "Pd", "Pd", "Pd", "Cu", "Cu", "Cu", "Pd", "Pd", "Pd", "Cu", "Cu", "Cu"], "positions_angstrom": [[-3.936, 0.872, 5.5], [-6.182, 4.122, 5.5], [-1.734, 0.0, 6.392], [-6.637, 4.937, 6.85], [-3.481, 0.057, 6.85], [-4.917, 4.994, 7.476], [-0.208, 1.531, 7.646], [-2.976, 3.464, 7.646], [-0.15, 3.963, 8.249], [-3.035, 1.031, 8.248], [-5.059, 2.497, 8.707], [-3.332, 2.525, 9.167], [-6.786, 2.47, 9.167], [-1.592, 2.497, 9.636], [-6.526, 0.996, 10.129], [-3.591, 3.998, 10.129], [-3.714, 1.542, 10.668], [-6.403, 3.451, 10.667], [-1.449, 4.994, 11.126], [-6.64, 4.967, 11.552], [-3.476, 0.027, 11.552], [-5.2, 0.001, 12.054], [-0.3, 1.471, 12.504], [-2.883, 3.527, 12.512], [-0.069, 4.06, 13.135], [-3.112, 0.939, 13.134], [-5.056, 2.504, 13.286], [-3.326, 2.533, 13.878], [-6.784, 2.461, 13.867], [-1.586, 2.5, 14.392], [-3.795, 3.28, 15.295], [-6.315, 1.682, 15.27], [-6.348, 6.809, 17.759], [-10.9, 8.079, 17.839], [-8.807, 4.417, 17.943], [-8.768, 6.896, 18.052], [-6.09, 9.326, 17.902], [-11.066, 5.585, 18.004], [-7.305, 8.047, 20.056], [-5.216, 4.547, 20.146], [-9.757, 6.033, 20.176], [-7.398, 5.578, 19.894], [-5.062, 7.047, 20.017], [-9.67, 8.512, 20.075], [-6.276, 6.168, 22.257], [-10.804, 7.833, 22.257], [-8.682, 4.503, 22.257], [-8.54, 7.0, 22.257], [-6.134, 8.665, 22.257], [-10.946, 5.336, 22.257], [-7.337, 7.833, 24.354], [-5.215, 4.503, 24.354], [-9.743, 6.168, 24.354], [-7.479, 5.336, 24.354], [-5.073, 7.0, 24.354], [-9.601, 8.665, 24.354]]}, "structure_relaxed_by_DFT": {"cell_angstrom": [[0.284, 4.994, 0.0], [-6.934, 0.0, 0.0], [0.0, 0.0, 29.854]], "elements": ["F", "F", "F", "Al", "Al", "F", "F", "F", "F", "F", "F", "Al", "Al", "F", "F", "F", "F", "F", "F", "Al", "Al", "F", "F", "F", "F", "F", "F", "Al", "Al", "F", "F", "F", "Pd", "Pd", "Pd", "Cu", "Cu", "Cu", "Pd", "Pd", "Pd", "Cu", "Cu", "Cu", "Pd", "Pd", "Pd", "Cu", "Cu", "Cu", "Pd", "Pd", "Pd", "Cu", "Cu", "Cu"], "positions_angstrom": [[-3.936, 0.872, 5.5], [-6.182, 4.122, 5.5], [-1.734, 0.0, 6.392], [-6.637, 4.937, 6.85], [-3.481, 0.057, 6.85], [-4.917, 4.994, 7.476], [-0.208, 1.531, 7.646], [-2.976, 3.464, 7.646], [-0.15, 3.963, 8.249], [-3.035, 1.031, 8.248], [-5.059, 2.497, 8.707], [-3.332, 2.525, 9.167], [-6.786, 2.47, 9.167], [-1.592, 2.497, 9.636], [-6.526, 0.996, 10.129], [-3.591, 3.998, 10.129], [-3.71, 1.526, 10.637], [-6.408, 3.469, 10.636], [-1.454, 4.989, 11.108], [-6.65, 4.964, 11.58], [-3.475, 0.03, 11.58], [-5.205, 0.002, 12.031], [-0.307, 1.469, 12.492], [-2.897, 3.531, 12.507], [-0.073, 4.026, 13.104], [-3.119, 0.966, 13.106], [-5.067, 2.497, 13.276], [-3.341, 2.549, 13.901], [-6.791, 2.435, 13.895], [-1.597, 2.502, 14.379], [-3.834, 3.407, 15.227], [-6.326, 1.487, 15.176], [-6.351, 6.889, 17.724], [-10.896, 8.1, 17.85], [-8.79, 4.376, 17.899], [-8.779, 6.862, 17.992], [-6.059, 9.401, 17.864], [-11.055, 5.603, 17.979], [-7.292, 8.061, 20.032], [-5.199, 4.524, 20.133], [-9.734, 6.011, 20.146], [-7.369, 5.592, 19.837], [-5.058, 7.019, 19.994], [-9.654, 8.494, 20.055], [-6.273, 6.164, 22.229], [-10.801, 7.829, 22.229], [-8.679, 4.5, 22.229], [-8.537, 6.997, 22.229], [-6.131, 8.662, 22.229], [-10.943, 5.332, 22.229], [-7.334, 7.829, 24.326], [-5.212, 4.5, 24.326], [-9.74, 6.164, 24.326], [-7.476, 5.332, 24.326], [-5.07, 6.997, 24.326], [-9.598, 8.662, 24.326]]}, "run_times": ["search of a film's placings with PET-MAD (56 atoms): 43 s on 16 vCPUs (Intel Xeon).", "r²SCAN+rVV10 relaxation of a slab, 5 runs (24 to 56 atoms): 42 to 102 s each on 16 vCPUs (AMD EPYC, Intel Xeon).", "r²SCAN+rVV10 levels of a slab (56 atoms): 33 s on 16 vCPUs (AMD EPYC)."]}